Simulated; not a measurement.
{"material": "amorphous Hf₀.₈Si₀.₂O₂ on SiGe", "family": "amorphous insulators on silicon, germanium and other cubic channels", "design": {"channel": "SiGe", "host": "Hf", "guest": "Si", "share": 0.2, "nitrogen": 0}, "what": "one cell of amorphous Hf₀.₈Si₀.₂O₂", "formula": "Hf28O70Si7", "method": "Quenched from the melt with the learned potential PET-MAD, which also gave the vibrations, and relaxed with its cell in r²SCAN (our DFT code). The gap with vibrations is from one snapshot, so its difference from the gap at rest is noisy. A gap is at Γ. It passes over one filled level for every 20 anions, and up to as many empty ones that are spread over fewer than ten atoms. The optical permittivity is from r²SCAN in VASP.", "check_against_measurements": {"summary": "This method failed its check, against internal photoemission from one group on 12 channels and photoemission from seven groups on silicon. Between channels, a change in the insulator's conduction edge over the channel's valence edge was 0.68 eV off (root mean square), where 0.5 was allowed and predicting no change gives 0.70. A change of insulator was 0.69 eV off for electrons, against 0.64, and 0.87 for holes, against 0.92. Without silica, both were about twice as far off as predicting no change. Against internal photoemission, the conduction edges of insulators other than silica lay 0.5 eV too low on silicon, on average, and 0.5 eV too high on germanium. Barriers for holes were 0.7 eV too high on average, and Al₂O₃'s and HfO₂'s on silicon 0.9 to 2.3 eV too high. Nine of the alloy channels weren't compared, SiGe among them. The channel's gap, which the barrier for electrons subtracts, is unchecked, as are the density, the permittivity and the bonds.", "properties": {}}, "caveats": ["By our own rule, a cell is partly crystallised if its cations' strongest Bragg peak is over half a perfect crystal's. Glassy ones have 0.15 to 0.4 of it, and some lie between.", "The hybrid's gaps of these glasses can miss those of real films by about 2 eV either way. Silica's is 9.9 eV against a measured 8.9 (Afanas'ev and Stesmans, 2000)."], "quench_ps": 13.8, "partly_crystallised": false, "density_g_cm3": 7.239, "optical_permittivity_zz": 3.433, "gap_ev": {"r2scan": 4.661, "hse06": 5.772, "dielectric_dependent_pbe0": 6.93, "dielectric_dependent_pbe0_with_vibrations": 6.595}, "cations": {"Hf": {"anions_around": 6.286, "median_bond_angstrom": 2.106}, "Si": {"anions_around": 4.143, "median_bond_angstrom": 1.634}}, "largest_force_left_ev_angstrom": 0.047, "structure_from_learned_potential": {"lattice_angstrom": [[11.418, 0.0, 0.0], [0.0, 11.418, 0.0], [0.0, 0.0, 11.418]], "sites_fractional": [["O", 0.9165, 0.7112, 0.8195], ["O", 0.3108, 0.3792, 0.4665], ["O", 0.5703, 0.293, 0.4035], ["O", 0.6112, 0.8054, 0.1878], ["O", 0.2864, 0.5346, 0.6762], ["O", 0.2425, 0.6988, 0.4706], ["Hf", 0.9458, 0.1569, 0.7975], ["Hf", 0.6617, 0.9519, 0.5053], ["Hf", 0.1147, 0.5223, 0.6076], ["Hf", 0.4181, 0.8573, 0.1577], ["Hf", 0.4639, 0.4288, 0.3958], ["Hf", 0.5925, 0.6744, 0.317], ["Hf", 0.1851, 0.8264, 0.588], ["O", 0.0565, 0.5197, 0.7801], ["O", 0.1006, 0.1213, 0.7209], ["O", 0.357, 0.6014, 0.8719], ["Hf", 0.0401, 0.1614, 0.0958], ["O", 0.1466, 0.3526, 0.6208], ["O", 0.0945, 0.0258, 0.2142], ["Hf", 0.2357, 0.1715, 0.8276], ["O", 0.9241, 0.618, 0.3617], ["O", 0.9688, 0.3387, 0.0672], ["Si", 0.824, 0.1781, 0.5153], ["Hf", 0.6976, 0.3423, 0.2792], ["O", 0.4761, 0.2235, 0.6868], ["O", 0.3035, 0.0993, 0.9708], ["O", 0.283, 0.7585, 0.7086], ["O", 0.439, 0.6911, 0.2297], ["O", 0.7954, 0.7419, 0.0691], ["O", 0.5953, 0.4897, 0.2787], ["Si", 0.3393, 0.9719, 0.9176], ["Hf", 0.7484, 0.1218, 0.1063], ["O", 0.3845, 0.0207, 0.2296], ["Hf", 0.6149, 0.5697, 0.6178], ["O", 0.0791, 0.427, 0.2497], ["O", 0.221, 0.8919, 0.9063], ["O", 0.9932, 0.574, 0.1099], ["O", 0.0737, 0.0367, 0.4489], ["Hf", 0.4213, 0.0507, 0.6155], ["O", 0.0309, 0.8346, 0.0353], ["O", 0.3914, 0.3198, 0.2678], ["O", 0.4416, 0.9089, 0.9899], ["O", 0.2871, 0.9581, 0.5291], ["Hf", 0.8126, 0.3452, 0.9625], ["O", 0.8613, 0.0059, 0.7839], ["O", 0.8668, 0.1648, 0.9758], ["O", 0.172, 0.2388, 0.1636], ["Hf", 0.9539, 0.9819, 0.3206], ["O", 0.2381, 0.6167, 0.2732], ["O", 0.2834, 0.1801, 0.627], ["Hf", 0.9516, 0.4211, 0.391], ["O", 0.2694, 0.1533, 0.3837], ["O", 0.2569, 0.8112, 0.1105], ["Si", 0.052, 0.4471, 0.1128], ["O", 0.3305, 0.8363, 0.3295], ["O", 0.1086, 0.5043, 0.4387], ["O", 0.3544, 0.0183, 0.7802], ["O", 0.0828, 0.1665, 0.9245], ["O", 0.8913, 0.1159, 0.2045], ["O", 0.1699, 0.4435, 0.0339], ["Hf", 0.8555, 0.6704, 0.5125], ["O", 0.5151, 0.0623, 0.4554], ["O", 0.674, 0.2629, 0.8761], ["O", 0.9227, 0.4977, 0.5732], ["O", 0.1413, 0.6715, 0.9456], ["O", 0.2794, 0.3428, 0.8187], ["Hf", 0.2242, 0.9842, 0.339], ["Hf", 0.2122, 0.315, 0.3117], ["Hf", 0.939, 0.6891, 0.9943], ["Si", 0.3635, 0.647, 0.7385], ["O", 0.5664, 0.9557, 0.6454], ["O", 0.0615, 0.276, 0.4087], ["Hf", 0.0961, 0.6668, 0.3589], ["Si", 0.7411, 0.8476, 0.143], ["O", 0.6104, 0.8156, 0.422], ["Hf", 0.2062, 0.5137, 0.8851], ["O", 0.8151, 0.0555, 0.439], ["Hf", 0.3397, 0.3514, 0.6412], ["O", 0.771, 0.6459, 0.6719], ["O", 0.9379, 0.1858, 0.5999], ["O", 0.447, 0.6154, 0.4206], ["Hf", 0.9031, 0.8557, 0.7182], ["O", 0.0605, 0.8939, 0.6837], ["O", 0.5023, 0.4328, 0.585], ["Hf", 0.1172, 0.1775, 0.5486], ["O", 0.078, 0.844, 0.3516], ["O", 0.7156, 0.1686, 0.6074], ["O", 0.8256, 0.8792, 0.2553], ["O", 0.8347, 0.518, 0.9296], ["O", 0.0366, 0.6992, 0.558], ["O", 0.7172, 0.9612, 0.0621], ["Si", 0.3372, 0.6903, 0.3467], ["O", 0.8147, 0.2917, 0.4291], ["O", 0.8194, 0.8445, 0.5583], ["O", 0.7168, 0.3045, 0.1057], ["Hf", 0.467, 0.1571, 0.3123], ["Hf", 0.8728, 0.5212, 0.7584], ["Hf", 0.6367, 0.2807, 0.7139], ["O", 0.8917, 0.3299, 0.7978], ["O", 0.6928, 0.6014, 0.4615], ["O", 0.7009, 0.4449, 0.7104], ["O", 0.8388, 0.4329, 0.2641], ["O", 0.4949, 0.6639, 0.6933], ["O", 0.6238, 0.1519, 0.2324], ["Si", 0.1663, 0.8022, 0.0021]]}, "structure_after_r2scan": {"lattice_angstrom": [[11.242, 0.347, -0.304], [0.347, 11.103, -0.088], [-0.304, -0.088, 11.624]], "sites_fractional": [["O", 0.9195, 0.7107, 0.8151], ["O", 0.3201, 0.3798, 0.4742], ["O", 0.5775, 0.2855, 0.4058], ["O", 0.6111, 0.7968, 0.1966], ["O", 0.2961, 0.5206, 0.6777], ["O", 0.2245, 0.6855, 0.4564], ["Hf", 0.9522, 0.1593, 0.8136], ["Hf", 0.6744, 0.9577, 0.5116], ["Hf", 0.1215, 0.5534, 0.6045], ["Hf", 0.4126, 0.8438, 0.1571], ["Hf", 0.4675, 0.4281, 0.405], ["Hf", 0.5995, 0.6613, 0.3221], ["Hf", 0.1543, 0.8433, 0.543], ["O", 0.0686, 0.5194, 0.7702], ["O", 0.105, 0.1444, 0.7361], ["O", 0.3431, 0.6175, 0.8665], ["Hf", 0.0388, 0.1668, 0.1045], ["O", 0.1517, 0.3578, 0.6134], ["O", 0.0967, 0.021, 0.2222], ["Hf", 0.2466, 0.1652, 0.8415], ["O", 0.9127, 0.6182, 0.3681], ["O", 0.9617, 0.3526, 0.0717], ["Si", 0.823, 0.1778, 0.5138], ["Hf", 0.6953, 0.3356, 0.2743], ["O", 0.4827, 0.2095, 0.682], ["O", 0.3246, 0.0786, 0.9765], ["O", 0.2358, 0.734, 0.6761], ["O", 0.438, 0.6835, 0.2409], ["O", 0.7856, 0.749, 0.0573], ["O", 0.5846, 0.4832, 0.2765], ["Si", 0.3508, 0.9477, 0.9144], ["Hf", 0.7428, 0.1271, 0.0951], ["O", 0.3937, 0.0106, 0.2325], ["Hf", 0.6086, 0.5819, 0.6189], ["O", 0.0706, 0.4441, 0.2525], ["O", 0.2235, 0.8823, 0.8963], ["O", 0.0072, 0.603, 0.1285], ["O", 0.0927, 0.026, 0.4522], ["Hf", 0.4252, 0.0326, 0.6192], ["O", 0.0209, 0.8553, 0.0115], ["O", 0.389, 0.326, 0.2752], ["O", 0.4461, 0.8672, 0.9916], ["O", 0.3023, 0.9415, 0.5236], ["Hf", 0.8035, 0.359, 0.9578], ["O", 0.8729, 0.0085, 0.7885], ["O", 0.8669, 0.1722, 0.9774], ["O", 0.1671, 0.244, 0.1818], ["Hf", 0.9538, 0.9803, 0.3178], ["O", 0.2588, 0.5735, 0.2829], ["O", 0.2826, 0.1653, 0.6328], ["Hf", 0.9388, 0.4246, 0.4044], ["O", 0.2904, 0.1606, 0.3841], ["O", 0.2462, 0.8104, 0.1063], ["Si", 0.0497, 0.4582, 0.1137], ["O", 0.3098, 0.8262, 0.3254], ["O", 0.1045, 0.5031, 0.4397], ["O", 0.3684, 0.9996, 0.7835], ["O", 0.0943, 0.1592, 0.9422], ["O", 0.8873, 0.1228, 0.2007], ["O", 0.161, 0.4453, 0.0316], ["Hf", 0.8348, 0.6893, 0.5084], ["O", 0.5178, 0.0537, 0.4545], ["O", 0.6698, 0.2819, 0.8595], ["O", 0.923, 0.5043, 0.5746], ["O", 0.1303, 0.6703, 0.9483], ["O", 0.2881, 0.3359, 0.8266], ["Hf", 0.2397, 0.9987, 0.3388], ["Hf", 0.2104, 0.3346, 0.327], ["Hf", 0.9337, 0.6982, 0.9878], ["Si", 0.3462, 0.6508, 0.7316], ["O", 0.5813, 0.9385, 0.6424], ["O", 0.0608, 0.2744, 0.4096], ["Hf", 0.0845, 0.6382, 0.3192], ["Si", 0.7279, 0.8505, 0.1398], ["O", 0.6724, 0.7947, 0.4299], ["Hf", 0.2085, 0.5104, 0.8857], ["O", 0.8234, 0.0576, 0.4309], ["Hf", 0.3386, 0.3401, 0.6444], ["O", 0.7614, 0.6637, 0.6638], ["O", 0.936, 0.1865, 0.6036], ["O", 0.4571, 0.6235, 0.4353], ["Hf", 0.932, 0.8591, 0.7172], ["O", 0.0753, 0.9237, 0.6703], ["O", 0.5144, 0.4226, 0.5971], ["Hf", 0.1111, 0.1857, 0.5621], ["O", 0.049, 0.8209, 0.3648], ["O", 0.7132, 0.1584, 0.5964], ["O", 0.8253, 0.8868, 0.2417], ["O", 0.8498, 0.5308, 0.9286], ["O", 0.0121, 0.7127, 0.5825], ["O", 0.6856, 0.9676, 0.0638], ["Si", 0.3328, 0.6795, 0.3531], ["O", 0.8091, 0.2972, 0.4353], ["O", 0.8322, 0.8687, 0.5712], ["O", 0.709, 0.3132, 0.096], ["Hf", 0.4713, 0.1569, 0.3134], ["Hf", 0.8782, 0.5299, 0.7518], ["Hf", 0.6349, 0.2906, 0.6959], ["O", 0.8964, 0.3355, 0.8055], ["O", 0.6886, 0.5713, 0.4653], ["O", 0.7083, 0.4577, 0.711], ["O", 0.8329, 0.4282, 0.2656], ["O", 0.4774, 0.6745, 0.6939], ["O", 0.6244, 0.1592, 0.2246], ["Si", 0.159, 0.8069, 0.9918]]}, "run_times": ["r²SCAN and HSE06 on the channel's crystal in our DFT code (8 atoms): 40 s on 16 vCPUs (AMD EPYC).", "melt, quench and vibrations of the glass with PET-MAD, 6 runs (105 atoms): 2,193 to 2,435 s each on 4 vCPUs (AMD EPYC).", "r²SCAN relaxation of the glass in our DFT code, 6 runs (105 atoms): 224 to 977 s each on 16 vCPUs (AMD EPYC, Intel Xeon).", "levels of the glass in our DFT code, once with HSE06 and twice with dielectric-dependent PBE0, 6 runs (105 atoms): 405 to 776 s each on 16 vCPUs (AMD EPYC, Intel Xeon).", "melt and quench of the insulator on the channel with PET-MAD, 10 runs (224 atoms): 517 to 1,326 s each on 16 vCPUs (AMD EPYC, Intel Xeon).", "r²SCAN relaxation of the stack in our DFT code, 10 runs (224 atoms): 191 to 578 s each on 16 vCPUs (AMD EPYC, Intel Xeon)."]}